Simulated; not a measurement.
{"formula": "LaYPd4", "space_group": "Cmcm", "property": "Bader charges", "method": {"name": "r²SCAN, with Bader's analysis of the density", "program": "our DFT code", "known_error": "In our tests on over 100 crystals, our DFT code's and VASP's mean charges of an element differed by 0.01 e in the median, and by about 0.3 e at most, in perchlorates, where our DFT code's match a calculation with all the electrons."}, "notes": ["Sites are numbered by element in the order of the structure's list, and are given only where an element's atoms differ by 0.05 e or more.", "A Bader charge is not an oxidation state: in a salt it's usually smaller, and in an alloy it also counts how the atoms share the space.", "Our own script averages the atoms' charges, and gives any maximum of the density on a bond between two like atoms of a non-metal or metalloid to those atoms.", "Electrons between the atoms, as in an electride, count as an atom's unless the density has a maximum there."], "structure": {"cell": {"a": 4.242, "b": 19.569, "c": 5.869}, "sites": [["La", "4c", 0, 0.4198, 0.25], ["Y", "4c", 0, 0.7251, 0.25], ["Pd", "4a", 0, 0, 0], ["Pd", "4c", 0, 0.5749, 0.25], ["Pd", "8f", 0, 0.1489, 0.0187]], "relaxed_in": "r²SCAN", "starting_structure": "a calculated one from the Alexandria database"}, "values": {"mean_charges_e": {"La": 1.48, "Y": 1.68, "Pd": -0.79}, "charges_of_unlike_sites_e": {"Pd1": -0.49, "Pd2": -0.53, "Pd3": -1.07}, "mean_basin_volumes_Å3": {"La": 19.2, "Y": 16.5, "Pd": 21.5}}, "ground_state": {"method": "r²SCAN", "program": "our DFT code", "energy_above_hull_meV_per_atom": 33, "magnetic_order": "none"}, "run_times": {"this_property": ["Our DFT code, r²SCAN single point with Bader charges (12 atoms, 400 k-points): 15 s on 16 vCPUs (AMD EPYC)."]}}